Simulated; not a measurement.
{"formula": "Co2MnGa", "space_group": "Fm-3m", "property": "dilute substitutional solute", "of": {"solute": "Cu"}, "method": {"name": "r²SCAN supercell, relaxed in a fixed cell and corrected for its strain", "program": "dft", "known_error": "In pure non-magnetic metals, plain r²SCAN missed 22 measured heats of solution by 0.13 eV on average and up to 0.5, 32 changes of volume by 0.6 Å³ and up to 3.8, with transition metals' the worst, and 18 bindings with a vacancy by 0.07 eV and up to 0.2, and all three heats at saturation were 0.3 to 0.7 eV too high; no compound was checked; no magnet was checked in this functional."}, "notes": ["One atom of Cu took the place of one of Co or Mn or Ga in a ferromagnetic supercell of 64 atoms that repeats every 9.8 Å, and the atoms were relaxed in the fixed cell. Each of three unlike sites was calculated.", "The remaining notes are on the crystal's structure and ground state.", "r²SCAN puts the magnetic metals Cr, Fe and Co too low in energy beside many of their compounds, so one that has been made can seem unstable, most of all where that element is among its competing phases.", "r²SCAN can give a metal moments that are too large, or that the real one lacks, and can choose the wrong order."], "structure": {"cell": {"a": 5.677}, "sites": [["Co", "8c", 0.25, 0.25, 0.25], ["Mn", "4a", 0, 0, 0], ["Ga", "4b", 0.5, 0.5, 0.5]], "relaxed_in": "r²SCAN", "starting_structure": "a calculated one from the Materials Project"}, "values": {"replaces": "Co", "heat_of_solution_from_its_element_eV": -0.27, "chemical_potential_of_the_replaced_atom_for_that_heat_from_its_element_eV": -0.13, "heat_of_solution_at_saturation_eV": -0.23, "change_of_volume_Å3_per_solute_atom": 3.9}, "ground_state": {"method": "r²SCAN", "program": "dft", "energy_above_hull_meV_per_atom": 1, "magnetic_order": "ferromagnetic"}, "notes_on_the_results": {"notes": ["Its heat of solution on Co is −0.27 eV, counted from fcc Cu (space group Fm-3m), so dissolving it gives off heat. That is for the growth of the host that favours the solute most, with a chemical potential, counted from the element at 0 K, of −0.13 eV for Co, in equilibrium with solid Mn₄Co₁₁Ga₅ (structure by analogy), solid Mn₂CoGa from our own calculations and solid Mn₂Co₅Ga₃ (structure by analogy). The heat would be 0.46 eV on Mn and 1.25 eV on Ga, in the growth that favours each. So those differences needn't be site preferences. The Cu prefers the site of Co to that of Mn by 0.73 eV where the host is grown poorest in Co or Mn or Ga. At saturation the heat on Co is −0.23 eV, with chemical potentials, counted from the elements at 0 K, of −0.01 eV for Cu and −0.10 eV for Co, in equilibrium with solid Mn₄Co₁₁Ga₅ (structure by analogy), solid Mn₂CoGa from our own calculations and solid Cu₃Ga from the Materials Project. That heat depends on how stable solid Mn₄Co₁₁Ga₅ and solid Mn₂CoGa really are, for which only a predicted structure was used. With little or no cost even then, it may dissolve far beyond the dilute limit, or form a compound that isn't listed.", "With the Cu on Co, relaxing moves the nearest atoms: 4 Mn by 0.05 Å outwards; 4 Ga by 0.04 Å outwards; 6 Co by 0.01 Å inwards. The Cu stays on the site, and as nearest neighbours has 4 Ga at 2.49 Å, 4 Mn at 2.51 Å and 6 Co at 2.83 Å. By the cell's stress and the host's bulk modulus, each atom of Cu would swell the crystal by 3.9 Å³, or 34% of a mean atom's volume. The Cu has next to no moment. It changes the crystal's net moment by +0.87 μB.", "On Mn the Cu would change the volume by +4.2 Å³, has a moment of 0.15 μB along the host's, and has 8 Co at 2.41 Å and 6 Ga at 2.88 Å. On Ga it would change the volume by +0.8 Å³, has a moment of 0.20 μB along the host's, and has 8 Co at 2.43 Å and 6 Mn at 2.85 Å.", "No site between the atoms was calculated. Each cell was relaxed again after the Cu had been pushed 0.3 Å off its place, so that no symmetry could hold it. That gained no more than 0.02 eV. A lower form may still have been missed. Zero-point motion and the entropy of vibrations are left out."]}, "run_times": {"this_property": ["Choice of a supercell: 3 s on 16 vCPUs (AMD EPYC).", "r²SCAN single point (4 atoms, 3,456 k-points, spin-polarised): 11 s on 4 vCPUs (AMD EPYC).", "r²SCAN single point, 2 runs (4 atoms, 3,456 k-points, spin-polarised): 10 to 11 s each on 4 vCPUs (AMD EPYC).", "r²SCAN single point, 9 runs (64 atoms, spin-polarised): from 24 s (3×3×3 k-mesh) to 2.9 min (6×6×6 k-mesh) on 16 vCPUs (AMD EPYC), summing to 9.2 min.", "r²SCAN relaxation in a fixed cell, 9 runs (64 atoms, 3×3×3 k-mesh, spin-polarised): from 32 s (3 steps) to 5.0 min (5 steps) on 16 vCPUs (AMD EPYC), summing to 19 min.", "Together these used 7.5 vCPU-hours.", "Its runs, timed or not, include those on the perfect crystal, but not any shared ones behind its elements' energies and its competing phases."]}}